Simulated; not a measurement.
{"formula": "BaLaS2", "space_group": "R-3m", "property": "orbital make-up of the electronic states", "method": {"name": "r²SCAN+rVV10, with Löwdin's projections of the states", "program": "our DFT code", "known_error": "In our tests on 61 crystals, our DFT code and VASP agreed within 0.05 eV on a centre and 1 point on a share nine times in ten, but another choice of orbitals often changes a share by 10 to 60% of itself, and typically moves a centre by 0.1 eV, or by 0.3 for an early metal's d and 0.7 for a metal's p."}, "notes": ["Our DFT code projects the states on free atoms' orbitals, made orthogonal by Löwdin's method, and our own script averages over energy, so counts and shares are approximate.", "A shell's centre is the mean energy of the middle 80% of its filled states, over all its element's atoms, and its marks are the means around their 10% and 90% points. Its count includes its share of the bonds, so a formally empty shell has one too.", "Energies are from the Fermi level, and states are counted down to −12 eV, or −17 for Ba 5p, La 5d and S 3p. A shell may have gaps between its marks, so its centre is a mean and needn't be a level. Weight in a distant band can pull a mark far out, and the centre too.", "Densities of states are of both spins, and are converged to about 5%, except beside narrow peaks and in dips. Those at the Fermi level are averaged over about 0.1 eV, so beside a steep edge they take in its tail.", "The rest of the states lies in shells that aren't named, such as most elements' outer s, or in no orbital, as between the atoms. Most metals' empty p shells aren't projected on, so their neighbours' counts and shares take in part of that weight.", "The empty d shell of Ba is projected on for the shares, and not for the counts.", "The d shells of Ba and La are wide enough to take in part of the neighbours' states, so their weight in the filled states and at the Fermi level can be too high.", "The f shell of La is empty in the free atom, so its count is mixed in from other states, and its weight in the filled states and at the Fermi level depends much on the projection.", "These states are calculated without spin–orbit coupling, which would split Ba 5p."], "structure": {"cell": {"a": 4.273, "c": 21.493}, "sites": [["Ba", "3a", 0, 0, 0], ["La", "3b", 0, 0, 0.5], ["S", "6c", 0, 0, 0.242]], "relaxed_in": "r²SCAN+rVV10", "starting_structure": "a calculated one from the Alexandria database"}, "values": {"filled_shells": {"Ba 5p": {"electrons_per_atom": 6.0, "centre_eV": -14.18, "lower_mark_eV": -15.0, "upper_mark_eV": -13.0}, "La 5d": {"electrons_per_atom": 2.1, "centre_eV": null, "lower_mark_eV": null, "upper_mark_eV": -0.3}, "La 4f": {"electrons_per_atom": 0.2, "centre_eV": -3.08, "lower_mark_eV": -4.5, "upper_mark_eV": -0.2}, "S 3p": {"electrons_per_atom": 4.9, "centre_eV": -4.23, "lower_mark_eV": -5.0, "upper_mark_eV": -3.6}}, "states_at_the_fermi_level_per_eV_per_atom": 0.41, "mean_states_per_eV_per_atom_in_ranges_from_the_fermi_level": {"−1.5 to 0 eV": 0.17, "−0.3 to 0 eV": 0.36, "0 to 0.3 eV": 0.43, "0 to 1.5 eV": 1.09}, "shares_at_the_fermi_level_percent": {"La 5d": 49, "Ba 5d": 31, "La 4f": 8, "S 3p": 6, "the rest": 5}, "states_at_the_fermi_level_per_eV_per_atom_of_its_element": {"Ba 5d": 0.51, "La 5d": 0.8, "La 4f": 0.14, "S 3p": 0.049}}, "ground_state": {"method": "r²SCAN+rVV10", "program": "our DFT code", "energy_above_hull_meV_per_atom": 27, "magnetic_order": "none"}, "notes_on_the_results": {"notes": ["Part of La 5d lies far down, among the s bands, which pull its lower mark down to −11.3 eV, and can pull its centre too, which comes out at −3.94 eV, so neither is given as a value.", "Within 1.5 eV of the Fermi level the density of states, per eV and atom and averaged over about 0.1 eV, is highest (4.84) at the upper end of that range. Unaveraged, it is under 0.002, as in a gap or a very light band, from about −3.32 to −1.17 eV."]}, "run_times": {"this_property": ["Our DFT code, r²SCAN+rVV10 single point with density of states, 2 runs (4 atoms, 10×10×10 k-mesh, 18×18×18 k-mesh for the density of states): 13 to 15 s each on 16 vCPUs (AMD EPYC).", "Of these, the runs added for the analysis of the shells (methods run: r²SCAN+rVV10) used 4.0 vCPU-minutes.", "Of these, the runs added for the analysis of the Fermi level (methods run: r²SCAN+rVV10) used 3.5 vCPU-minutes.", "A calculation may also rest on runs that weren't added for it."]}}